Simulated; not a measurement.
{"formula": "ScRuCuZn", "space_group": "Pmmm", "property": "electric field gradients and quadrupole couplings", "method": {"name": "r²SCAN", "program": "dft", "known_error": "In our tests on 74 crystals, 83 quadrupole couplings of various elements lay typically 10% from the measured ones, and within 25% four times in five, though small ones can be far off."}, "notes": ["The gradients are for atoms at rest. Vzz is the tensor's principal value of largest size. A coupling is the size of eQVzz/h, for the isotope's tabulated quadrupole moment Q (Stone, IAEA, INDC(NDS)-0833, 2021)."], "caution": "Some of these results are doubtful; see the notes after them.", "values": {"sites": {"Sc": {"Vzz_1e21_V_per_m2": 2.41, "asymmetry": 0.48, "isotope": "45Sc", "quadrupole_coupling_size_MHz": 12.8, "highest_NQR_line_MHz": 2.68}, "Ru": {"Vzz_1e21_V_per_m2": -9.68, "asymmetry": 0.56, "isotope": "101Ru", "quadrupole_coupling_size_MHz": 108, "highest_NQR_line_MHz": 30.6}, "Cu": {"Vzz_1e21_V_per_m2": 3.66, "asymmetry": 0.23, "Vzz_axis": "along a", "isotope": "63Cu", "quadrupole_coupling_size_MHz": 19.5, "highest_NQR_line_MHz": 9.82}, "Zn": {"Vzz_1e21_V_per_m2": -3.6, "asymmetry": 0.87, "isotope": "67Zn", "quadrupole_coupling_size_MHz": 10.6, "highest_NQR_line_MHz": 2.87}}}, "structure": {"cell": {"a": 3.458, "b": 3.984, "c": 4.195}, "sites": [["Sc", "1a", 0, 0, 0], ["Ru", "1f", 0.5, 0.5, 0], ["Cu", "1d", 0.5, 0, 0.5], ["Zn", "1g", 0, 0.5, 0.5]], "relaxed_in": "r²SCAN", "starting_structure": "a calculated one from the Alexandria database"}, "ground_state": {"method": "r²SCAN", "program": "dft", "energy_above_hull_meV_per_atom": 36, "magnetic_order": "none"}, "notes_on_the_results": {"notes": ["By Löwdin's projections, Cu's d orbitals hold 9.72 electrons, and dxy + dx²−y² − (dxz + dyz)/2 − dz² is −0.01, with z along the axis of Vzz. These counts move charge from anions to cations, so they compare only between sites with like neighbours, and to about 0.03 electron. A positive imbalance makes Vzz more positive, but uneven p orbitals, which aren't counted, often outweigh it.", "At Sc, Ru and Zn, a coarser mesh of k-points may change the gradient by up to a quarter, or by 0.04 × 10²¹ V/m² where it is small.", "Where the asymmetry is near 1, Vzz's sign and axis say little."]}, "run_times": {"this_property": ["r²SCAN single point with electric field gradients, 2 runs (4 atoms): 16 s (6,630 k-points) and 29 s (16,720 k-points) on 16 vCPUs (AMD EPYC).", "r²SCAN single point (4 atoms, 3,696 k-points): 43 s on 4 vCPUs (AMD EPYC).", "Together these used 15 vCPU-minutes."]}}